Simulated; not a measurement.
{"step": "C2H2* → 2 CH*", "covered_by": "Si*, 14 in the cell, or 14.4 a nm²", "face": "CsCl-type RuSi(110)", "about": "Part of a network of reactions for the thermal atomic layer deposition of RuSi on itself. The slab was cut from the crystal at rev-vdW-DF2's lattice (a = 2.931 Å), and is 6.3 Å thick, with its lowest 50% of atoms held and Ru and Si outermost. In rev-vdW-DF2 it had the lowest surface energy of 8 endings of 5 low-index faces that aren't polar, each in its smallest cell, at chemical potentials midway between those of the film's equilibria with its two neighbouring solids. In rev-vdW-DF2's tests of this slab with Cl, CO and an adatom, a finer k-mesh than the energies' moved an energy of adsorption by up to 0.03 eV (1.5%), a wider cell (where the site was the same) by 0.02 eV (1.1%), and more held layers by 0.04 eV (2.2%), where the percentages are of those energies' mean size. The film is taken to be this form of the crystal, though it may grow in another, or be amorphous.", "method": "Plane-wave PAW DFT in our DFT code. rev-vdW-DF2 made the structures and vibrations, from starts that learned potentials proposed, and r²SCAN+rVV10, optB88-vdW and RPBE are single points on those structures. optB88-vdW is close kin to rev-vdW-DF2, so their agreement shows little. RPBE has no dispersion, so it binds large fragments too weakly, to the slab and to each other. A star marks what is adsorbed. Energies are electronic, with no zero-point energy unless they say so. PET-MAD ran with D3 dispersion. The slab is Ru32Si32, with its lowest 32 atoms held, in a cell of 0.97 nm² by 25 Å, with a dipole correction. Its k-mesh is 2×2 shifted for structures and 3×3 for energies, which are extrapolated from a Gaussian smearing of 0.2 eV. Each energy had a search for lower electronic states. rev-vdW-DF2's also tested for a magnet, and the other methods have spin only where it found one. In a bond or a structure the slab's atoms are marked (s) and the layer's (l), and z is from the slab's highest atom under the layer alone. Atoms count as bonded within 1.22 times the sum of their covalent radii plus 0.1 Å, and hollows of different stacking aren't told apart. Wavenumbers are with the slab held still, so by the reduced mass the stretch of a bond to one of its atoms is too low, by up to about half where that atom is much the lighter. The layer is held still too, so the stretch of a heavy atom's bond to one of its light atoms can be several times too low. The layer serves as the surface. Its atoms stay near their places in the lowest arrangement found in which all touch the slab, and none of the slab's moves by over about 1.8 Å. Each energy is taken against that layer alone. Whatever the equation names is added to the whole layer. Whether such a layer would form, or last at a process's temperature, isn't tested here. Each reactant and product is at its lowest found, in a cell of its own with the whole layer.", "the_layer_alone_in_rev-vdW-DF2": {"copies_by_their_bonds": {"Si to 1 Ru and 1 Si": 10, "Si to 2 Ru and 1 Si": 4}, "contacts_of_bonding_length_between_copies": {"Si–Si": 22}}, "search": "The learned potential PET-MAD began 18 scans and 40 guesses with the bonds half made, and refined the lowest. DFT tried 2 of its lowest paths, and a lower one may exist. Moves between sites are taken to be faster than the step.", "known_errors": ["Against 15 barriers of small molecules on Ru, Rh, Ir and NiAl, derived from measurements (three are those of functionals that match molecular beams, one of them RPBE), the mean absolute error was 0.41 eV (46% of the mean size) in rev-vdW-DF2, 0.50 (55%) in r²SCAN+rVV10, 0.35 (39%) in optB88-vdW and 0.16 (18%) in RPBE. On average rev-vdW-DF2 put the 7 from the gas 0.56 eV (77%) too low, the 5 splittings on the surface 0.29 eV (31%) too low and the 3 recombinations 0.28 eV (22%) too high. In rev-vdW-DF2, 29 differences between them of over 0.2 eV (0.87 on average) were 58% off, and 86% had the right sign. So rev-vdW-DF2 missed our pass mark (0.2 eV and 25%, with differences under 50% off and 85% right in sign). RPBE met it. Trends between faces are barely tested. No measured case had a halogen, a precursor or a large ligand, or was on Mo or a silicide.", "That check is of clean faces. Among spectators only two values were checked, water's binding among O on Ru and CO's barrier to burning among O on Rh (with 0.44 of a layer, against the measured 0.5), and the mean absolute error was 0.18 eV (20% of the mean size) in rev-vdW-DF2, 0.33 (37%) in r²SCAN+rVV10, 0.18 (21%) in optB88-vdW and 0.27 (30%) in RPBE. These are too few for a pass.", "A lower arrangement may exist. A fragment that is no step's reactant has seldom had such a start.", "Of 161 random states and tops on covered faces, a search twice as long from another seed found one lower by over 0.1 eV for 29 (18%), by 1.12 eV at most, and only a higher one for 25. It found one for 1 of the 2 that had none.", "In 14 random cases with no spin in the narrower cells, VASP's r²SCAN+rVV10 gave the saddles' heights over their two ends within 0.008 eV of this program's on average (1.0% of their mean size), and 0.04 eV at worst."], "outcome": "The top is a saddle that was converged on DFT's forces, with a negative curvature along its mode. DFT relaxations from its two sides gave the structures before and after it. Those could stop at 0.05 eV/Å, so either may be a shelf and no true minimum.", "top_above_the_reactants_eV": {"covered": {"rev-vdW-DF2": 1.89, "r²SCAN+rVV10": 1.9, "optB88-vdW": 2.0, "RPBE": 1.92, "range": "0.11 eV, 6% of their mean size (0.11 eV without RPBE)"}, "clean": {"rev-vdW-DF2": 1.19, "r²SCAN+rVV10": 1.28, "optB88-vdW": 1.21, "RPBE": 1.32}}, "top_above_the_free_molecule_eV": {"covered": {"rev-vdW-DF2": -0.55, "r²SCAN+rVV10": -0.73, "optB88-vdW": -0.47, "RPBE": 0.23, "range": "0.96 eV, 194% of their mean size (0.26 eV without RPBE)", "signs": "differ, but only by RPBE's"}, "clean": {"rev-vdW-DF2": -0.68, "r²SCAN+rVV10": -0.8, "optB88-vdW": -0.56, "RPBE": 0.21}}, "top_above_the_products_eV": {"covered": {"rev-vdW-DF2": 2.94, "r²SCAN+rVV10": 2.87, "optB88-vdW": 3.32, "RPBE": 2.95, "range": "0.45 eV, 15% of their mean size (0.45 eV without RPBE)"}, "clean": {"rev-vdW-DF2": 0.74, "r²SCAN+rVV10": 0.74, "optB88-vdW": 0.76, "RPBE": 0.67}}, "reaction_energy_eV": {"covered": {"rev-vdW-DF2": -1.06, "r²SCAN+rVV10": -0.97, "optB88-vdW": -1.32, "RPBE": -1.03, "range": "0.35 eV, 32% of their mean size (0.35 eV without RPBE)", "signs": "agree"}, "clean": {"rev-vdW-DF2": 0.45, "r²SCAN+rVV10": 0.54, "optB88-vdW": 0.45, "RPBE": 0.65}}, "rise_of_the_top_from_the_clean_face_eV": {"rev-vdW-DF2": 0.13, "r²SCAN+rVV10": 0.07, "optB88-vdW": 0.09, "RPBE": 0.02, "range": "0.11 eV, of values near zero (0.06 eV without RPBE)", "signs": "too near zero to tell"}, "rates": {"about": "By transition-state theory, at kT/h over the highest in free energy of the top and the two sides, with no tunnelling, diffusion or count of equivalent paths. Where two fragments meet, a constant is per site, and is to be multiplied by both coverages. The adsorbate's atoms vibrate harmonically on a rigid slab, with imaginary modes and those under 50 cm⁻¹ raised to that, which understates the entropy of what is loosely bound. They leave out the layer's own vibrations and the entropy of its arrangements.", "°C": [200, 300, 400], "forward": {"rev-vdW-DF2_zero_point_change_to_the_top_eV": -0.08, "rev-vdW-DF2_prefactor_over_the_top_at_300_°C_per_s": "1.7e+13", "log10_rate_constant_per_s": {"rev-vdW-DF2": [-6.1, -2.7, -0.2], "r²SCAN+rVV10": [-6.2, -2.7, -0.3], "optB88-vdW": [-7.4, -3.7, -1.1], "RPBE": [-6.4, -2.9, -0.5], "range": [1.3, 1.0, 0.9], "range_without_RPBE": [1.3, 1.0, 0.9]}}, "backward": {"rev-vdW-DF2_zero_point_change_to_the_top_eV": -0.06, "rev-vdW-DF2_prefactor_over_the_top_at_300_°C_per_s": "1.8e+13", "log10_rate_constant_per_s": {"rev-vdW-DF2": [-17.5, -12.1, -8.3], "r²SCAN+rVV10": [-16.7, -11.4, -7.7], "optB88-vdW": [-21.6, -15.4, -11.1], "RPBE": [-17.6, -12.1, -8.3], "range": [4.9, 4.0, 3.4], "range_without_RPBE": [4.9, 4.0, 3.4]}}, "from_the_gas": {"about": "Of an ideal gas that is trapped at every collision, and then either leaves or takes this step, on 15 sites a nm².", "collisions_per_site_and_s_at_10_Pa": [16000.0, 14000.0, 13000.0], "log10_chance_per_collision": {"rev-vdW-DF2": [0.0, -0.1, -0.3], "r²SCAN+rVV10": [0.0, 0.0, 0.0], "optB88-vdW": [-0.1, -0.4, -0.7], "RPBE": [-6.8, -6.3, -5.9], "range": [6.8, 6.3, 5.9], "range_without_RPBE": [0.1, 0.4, 0.7]}}}, "in_rev-vdW-DF2": {"apart": {"C2H2*": "C to 2 Si (×2)", "CH*": "C to 3 Si"}, "along_the_path": {"before": {"eV_against_the_top_on_the_structures_mesh": -1.27, "parting_C1–C3_Å": 1.56, "bonded": "C to 2 Si (×2)"}, "top": {"eV_against_the_top_on_the_structures_mesh": 0.0, "parting_C1–C3_Å": 2.54, "bonded": "C to 2 Si (×2)"}, "after": {"eV_against_the_top_on_the_structures_mesh": -0.21, "parting_C1–C3_Å": 3.43, "bonded": "C to 2 Si (×2)"}}, "at_the_top": {"bonds_to_the_slab_Å": {"C1–Si(l)": [1.82, 1.83], "C3–Si(l)": [1.82, 1.83]}, "own_bonds_Å": {"C1–H2": 1.09, "C3–H4": 1.09}, "bader_charge_e": -3.07, "bader_charges_e": {"C1": -1.58, "H2": 0.06, "C3": -1.6, "H4": 0.06}, "work_function_eV": {"the_layer_alone": 4.31, "with_it": 4.08}, "wavenumbers_cm-1": "320i 206 504 566 587 600 708 710 922 932 3064 3065", "structure_Å": "C1 0.00 0.00 2.99; H2 -0.03 -0.07 4.08; C3 1.48 2.07 2.98; H4 1.55 2.09 4.07; Si(l) -1.47 0.64 2.10; Si(l) 1.18 -0.96 2.00; Si(l) 0.41 3.26 2.10; Si(l) 2.73 1.23 1.96"}}, "doubts": ["Some of these results are doubtful; see the notes after them."], "notes_on_the_results": {"doubts": ["C2H2* moves distant atoms of the slab or the layer by up to 1.26 Å, so its energy may include a change of the face itself.", "In rev-vdW-DF2 2 of 5 starts of C2H2* didn't stay as they were. The lowest of those moved an atom of the surface by 1.8 Å, 0.42 eV below the given state, which may be short-lived.", "CH* moves distant atoms of the slab or the layer by up to 0.86 Å, so its energy may include a change of the face itself.", "In rev-vdW-DF2 1 of 5 starts of CH* didn't stay as they were. The lowest of those moved an atom of the surface by 1.6 Å, 0.12 eV above the given state.", "The top moves an atom of the slab or the layer by 0.85 Å, so it doesn't simply lie on the face as that was cut."]}, "run_times": ["a search for a fragment's layers with the learned potential PET-MAD (84 atoms): 1,604 s on 16 vCPUs (AMD EPYC).", "anneals by molecular dynamics, and relaxations with a learned potential, and not DFT (78 atoms): 102 s on one shared H100.", "relaxations with a learned potential, and not DFT (78 atoms): 2 s on one shared H100.", "rev-vdW-DF2 relaxation of a slab in our DFT code, 5 runs (78 atoms): 53 to 97 s each on 16 vCPUs (AMD EPYC, Intel Xeon).", "rev-vdW-DF2 single point on a slab in our DFT code, with a search for lower electronic states, 4 runs (78 to 82 atoms): 32 to 235 s each on 16 vCPUs (AMD EPYC, Intel Xeon).", "a search for a fragment's poses with the learned potential PET-MAD (82 atoms): 431 s on 16 vCPUs (Intel Xeon).", "a search for a step's saddles with the learned potential PET-MAD (82 atoms): 897 s on 16 vCPUs (AMD EPYC).", "rev-vdW-DF2 search for a saddle and its ends in our DFT code, with the learned potential PET-MAD choosing the steps (82 atoms): 1,034 s on 16 vCPUs (Intel Xeon).", "r²SCAN+rVV10 single point on a slab in our DFT code, with a search for lower electronic states, 2 runs (78 to 82 atoms): 79 to 114 s each on 16 vCPUs (AMD EPYC).", "optB88-vdW single point on a slab in our DFT code, with a search for lower electronic states, 2 runs (78 to 82 atoms): 37 to 41 s each on 16 vCPUs (AMD EPYC).", "RPBE single point on a slab in our DFT code, with a search for lower electronic states, 2 runs (78 to 82 atoms): 26 to 80 s each on 16 vCPUs (AMD EPYC, Intel Xeon).", "rev-vdW-DF2 force constants of an adsorbate by finite differences in our DFT code (82 atoms): 348 s on 16 vCPUs (AMD EPYC)."]}